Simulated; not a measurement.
{"formula": "ScAlO3", "space_group": "Pnma", "property": "the elastic constants, and the bulk, shear and Young's moduli, in a hybrid", "method": {"name": "small strains in a hybrid, starting from the crystal as relaxed in r²SCAN0", "program": "dft", "run_in": "r²SCAN0", "as_run": ["The DFT code strained the relaxed crystal in r²SCAN0. Its stresses are corrected for a coarse k-mesh by runs of r²SCAN."], "in_general": "The crystal is strained slightly along each independent direction, in the hybrid that relaxed it and its own magnetic order. Each cell's atoms are relaxed on a coarse k-mesh, and r²SCAN's change of stress on a fine one corrects for that, except in a magnetic or correlated insulator, or where a strain nearly closes r²SCAN's gap. The moduli are Hill's means at 0 K. The DFT code relaxes the crystal and each strained cell's atoms, and gives the stresses. Our own scripts combine them and fit the constants."}, "notes": ["The DFT code strained the relaxed crystal in r²SCAN0. Its stresses are corrected for a coarse k-mesh by runs of r²SCAN."], "structure": {"cell": {"a": 5.196, "b": 7.161, "c": 4.903}, "sites": [["Sc", "4c", 0.0701, 0.25, 0.4785], ["Al", "4a", 0, 0, 0], ["O", "4c", 0.4557, 0.25, 0.6199], ["O", "8d", 0.1946, 0.5613, 0.6913]], "relaxed_in": "r²SCAN0", "starting_structure": "a measured one from the Crystallography Open Database"}, "values": {"bulk_modulus_in_GPa": 243, "shear_modulus_in_GPa": 141, "Young's_modulus_in_GPa": 355}, "notes_on_the_results": {"notes": ["Elastic constants in GPa (atoms relaxed under strains of about 1%, x along a and y in the plane of a and b): C₁₁ = 490, C₁₂ = 168, C₁₃ = 147, C₂₂ = 349, C₂₃ = 148, C₃₃ = 440, C₄₄ = 135, C₅₅ = 130, C₆₆ = 181.", "A polycrystal, by Hill's mean: bulk modulus 243 GPa, shear modulus 141 GPa, Young's modulus 355 GPa, Poisson's ratio 0.26.", "Held at the hybrid's lattice and not its own, and with its atoms relaxed, r²SCAN gives a bulk modulus of 245 GPa and a shear modulus of 138 GPa."]}, "run_times": {"this_calculation": ["r²SCAN relaxation in a fixed cell for the elastic constants, 7 runs (20 atoms, 96 k-points): from 19 s to 34 s (both of those: 4 steps) on 16 vCPUs, summing to 2.9 min.", "r²SCAN0 relaxation in a fixed cell for the elastic constants, 6 runs (20 atoms, 24 k-points): from 95 s (3 steps) to 2.9 min (5 steps) on 16 vCPUs, summing to 13 min.", "r²SCAN single point for the elastic constants, 12 runs (20 atoms): from 4 s (24 k-points) to 12 s (96 k-points) on 4 vCPUs, summing to 89 s.", "Together these used 4.4 vCPU-hours."]}}